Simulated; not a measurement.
{"formula": "VAu2", "space_group": "Immm", "property": "relaxed structure and ground state", "method": {"name": "PBEsol", "program": "dft", "in_general": "The crystal is relaxed with density functional theory in a plane-wave PAW code, using PBEsol, a GGA functional, with spin. DFT starts from a learned potential's guess (PET-MAD or PET-OMat) where that lies near the starting structure, and from the starting structure too where the guess goes far. A few collinear magnetic orders are tried wherever a moment survives, and the relaxation keeps the starting symmetry unless such an order lowers it. All this is at 0 K, for perfectly ordered crystals, without zero-point energy, spin–orbit coupling, a Hubbard U or long-range dispersion forces.", "caveats": ["It is sometimes given in Amm2, a subgroup of this structure's Cmcm."]}, "caution": "Some of these results are doubtful; see the notes after them.", "values": {"volume_Å3_per_atom": 15.84, "density_g_per_cm3": 15.55, "formation_energy_eV_per_atom": -0.042, "band_gap_eV": 0.0, "magnetic_order": "antiferromagnetic", "net_spin_moment_μB_per_formula_unit": 0.0, "largest_atomic_spin_moment_μB": 1.67}, "structure": {"cell": {"a": 2.986, "b": 3.804, "c": 8.364}, "sites": [["V", "2a", 0, 0, 0], ["Au", "4i", 0, 0, 0.3361]], "relaxed_in": "PBEsol", "starting_structure": "a measured one from the Crystallography Open Database", "before_relaxation": {"space_group": "Cmcm", "cell": {"a": 8.482, "b": 4.81, "c": 4.684}, "sites": [["V", "4c", 0, 0.22, 0.25], ["Au", "8g", 0.17, 0.72, 0.25]]}}, "measured": ["The calculation began from the structure of COD 1510476 (Zeitschrift für Metallkunde 53, 433, 1962)."], "notes_on_the_results": {"notes": ["Relaxed VAu₂: space group Immm, 3 atoms in the primitive cell, 15.84 Å³ per atom, 15.55 g/cm³", "The crystal began in space group Cmcm with 6 atoms in the primitive cell, and ended within 0.03 Å of this higher symmetry.", "Neighbours: V has 10 Au (8 at 2.78 and 2 at 2.81 Å) and 2 V at 2.99 Å [cuboctahedron]. Au has 7 Au (1 at 2.74, 4 at 2.81 and 2 at 2.99 Å) and 5 V (4 at 2.78 and 1 at 2.81 Å) [cuboctahedron].", "DFT ends in this structure both from the starting structure and from a learned potential's guess.", "Formation energy: −0.042 eV per atom, from bcc V (space group Im-3m) and fcc Au (space group Fm-3m).", "Magnetism: antiferromagnetic, with no net moment. Spins are opposed in all of the V–V pairs at 2.99 Å and in none at 3.80 Å. The spins form alternating (1 0 −1) layers, 2.8 Å apart. The moments within atomic spheres, whose radii are about 0.4 of each atom's shortest bond and so grow with it, are V ±1.67 μB.", "This is the lowest state found from 16 collinear starts. On one structure from earlier in the search, far from the final one, rougher runs with fewer k-points give the states these energies in meV per V, by the share of V–V pairs that are opposed: none at 3.42 Å and 2/3 at 4.83 Å, −76; this order (half at 3.42 Å and 2/3 at 4.83 Å), −74; half at 3.42 Å and 1/3 at 4.83 Å, −48; parallel, 0; all at 3.42 Å and 1/3 at 4.83 Å, +19.5. With each relaxed and with the full k-points, this state lies 102 meV per V below parallel spins. The order that is lowest in the list has no final run to set against this one, so the pattern of the opposed spins is in doubt.", "Band gap (PBEsol): none, so it is a metal. The density of states at the Fermi level, averaged over about 0.1 eV, is 0.82 per eV per atom."], "on_the_method": {"caveats": ["The order that is lowest in the list has no final run to set against this one, so the pattern of the opposed spins is in doubt."]}}, "run_times": {"this_calculation": ["PBEsol single point, 20 runs: from 8 s (6 atoms, 96 k-points, spin-polarised) to 66 s (12 atoms, 192 k-points, spin-polarised, light settings) on 4 vCPUs (Intel Xeon), summing to 8.5 min.", "PBEsol single point, 4 runs (spin-polarised): from 7 s to 14 s (both of those: 12 atoms, 192 k-points, light settings) on 16 vCPUs, summing to 43 s.", "PBEsol relaxation, 6 runs (spin-polarised): from 12 s (6 atoms, 448 k-points, 6 steps) to 47 s (6 atoms, 448 k-points, 11 steps) on 16 vCPUs, summing to 3.3 min.", "PBEsol relaxation (6 atoms, 144 k-points, spin-polarised, 5 steps): 12 s on 4 vCPUs (Intel Xeon).", "PBEsol single point with band energies, 2 runs (6 atoms, 980 k-points, bands at 590 k-points, spin-polarised): 21 to 90 s each on 16 vCPUs.", "Together these used 2.2 vCPU-hours."]}}